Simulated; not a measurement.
{"material": "amorphous Si₅₆Al₃₆Mg₈ oxide", "family": "silicate glasses and oxynitrides", "design": {"base": "Si", "second": "Al", "second_percent": 36, "third": "Mg", "third_percent": 8, "fourth": null, "fourth_percent": 0, "nitrogen": 0}, "nominal_atomic_percent": {"Al": 13.14, "Mg": 2.92, "O": 63.5, "Si": 20.44}, "method": "One cell of this glass, which learned potentials quenched from the melt and DFT then relaxed. One cell's values scatter about the glass's. Springs kept the hot anions from pairing. So fast a quench leaves more disorder than a real glass has, and the composition may really crystallise or unmix. VASP then calculated the cells in r²SCAN+rVV10 at one k-point, without spin. A cell counts as relaxed if no force is over 0.15 eV/Å. A learned potential proposes how the ions follow a strain or a field, and directions in which it slides are pinned. That can leave one cell's modulus a fifth too high. The moduli are Voigt's averages, an upper bound. Neighbours are counted within 1.32 times the cation's usual distance to its three nearest anions, and their means are over the cations. The mean bond length averages each kind of bond's median. The formation energy is from the elements' crystals and molecules, whose runs had their own cutoff and k-meshes, with no correction. The electrons' responses are plain r²SCAN's. The spectrum is of independent electrons on a finer mesh, with the empty bands raised by HSE06's shift. Tauc's line is fitted where α is 30,000 to 200,000 per cm, and no gap is given where it ends well below the cells' lowest transitions. The index is at 633 nm, from ε∞ in a finite field, with that spectrum's dispersion.", "check_against_measurements": {"summary": "Against measurements on dense films and bulk glasses of oxides and oxynitrides, this method's mean error, and its root-mean-square error in a change, were: density 1% low and 5% (45 cases); Young's modulus 18% low and 21% (29 cases); index 1% high and 3% (34 cases); dielectric constant κ 3% low and 37% (76 cases); Tauc gap 13% low and 23% (31 cases, and 1 with no value). Over amorphous materials of all sorts, they were 1% high and 2% for 50 bond lengths, and 1% high and 13% for 53 coordination numbers. No formation energy or thermal conductivity was compared.", "properties": {"density": {"bar": "met", "least_change_taken_as_resolved": "12%"}, "Young's modulus": {"bar": "missed, with an error in a change of 21% (23% among films), against a bar of 11% and 64% for predicting no change", "least_change_taken_as_resolved": "26%"}, "refractive index": {"bar": "missed, with an error in a change of 4.1% among films, against a bar of 3.5% and 19% for predicting no change", "least_change_taken_as_resolved": "7%"}, "dielectric constant κ": {"bar": "missed, with an error in a change of 37% (45% among films), against a bar of 15% and 90% for predicting no change", "least_change_taken_as_resolved": "57%"}, "Tauc gap": {"bar": "missed, with an error in a change of 23%, against a bar of 9% and 39% for predicting no change", "least_change_taken_as_resolved": "26%"}, "mean bond length": {"bar": "missed, with an error in a change of 2.7% among films, against a bar of 2% and 22% for predicting no change", "least_change_taken_as_resolved": "4%"}, "mean coordination number": {"bar": "missed, with an error in a change of 13% (15% among films), against a bar of 10% and 69% for predicting no change", "least_change_taken_as_resolved": "17%"}}}, "atoms_in_the_cell": {"Al": 12, "Mg": 3, "O": 61, "Si": 20}, "density_g_per_cm3": 2.642, "youngs_modulus_gpa": 92.337, "mean_coordination": 4.2, "mean_bond_length_angstrom": 1.733, "formation_energy_ev_per_atom": -3.027, "bulk_modulus_gpa": 66.757, "shear_modulus_gpa": 36.368, "failures": [], "structure_from_the_learned_potential": {"cubic_cell_side_angstrom": 10.714, "positions_angstrom": {"Al": [[3.652, 10.147, 2.36], [3.647, 9.374, 10.293], [5.452, 0.646, 6.152], [9.807, 9.399, 9.066], [6.211, 6.125, 0.401], [0.77, 4.547, 7.779], [10.125, 1.236, 0.631], [2.13, 7.829, 2.293], [7.334, 9.737, 7.037], [8.177, 5.998, 8.406], [9.313, 1.288, 8.538], [6.072, 9.311, 4.172]], "Mg": [[6.327, 9.672, 0.777], [0.696, 1.196, 2.859], [7.991, 2.865, 6.462]], "O": [[10.368, 4.744, 6.374], [0.493, 8.871, 7.963], [0.904, 2.219, 1.069], [10.191, 0.335, 9.725], [7.701, 1.951, 8.255], [2.866, 6.322, 2.5], [9.362, 2.554, 10.329], [6.819, 8.23, 7.668], [3.296, 6.879, 5.479], [9.938, 8.525, 10.53], [2.779, 8.88, 3.619], [10.103, 2.09, 7.162], [3.882, 2.96, 4.491], [5.224, 1.901, 9.231], [8.806, 10.24, 7.834], [5.382, 9.948, 2.651], [4.954, 2.571, 0.992], [8.76, 6.498, 2.216], [1.1, 6.232, 8.076], [6.85, 4.568, 0.868], [4.848, 4.546, 2.505], [2.792, 9.639, 8.86], [6.714, 6.462, 9.399], [4.768, 8.979, 5.271], [7.157, 8.054, 3.769], [2.784, 0.865, 3.09], [1.393, 1.76, 5.012], [2.294, 9.127, 6.223], [4.481, 6.025, 0.395], [1.413, 0.58, 7.372], [8.519, 6.06, 4.986], [5.179, 8.61, 9.859], [9.301, 7.339, 8.063], [8.491, 2.117, 4.781], [6.839, 2.51, 2.649], [4.507, 6.927, 7.882], [2.59, 4.257, 1.003], [5.837, 2.352, 6.211], [8.793, 4.044, 3.068], [0.444, 7.959, 2.095], [5.948, 6.622, 5.735], [0.014, 5.551, 3.723], [6.718, 7.655, 1.187], [0.799, 3.894, 9.7], [7.553, 4.964, 7.077], [2.98, 8.929, 1.15], [6.815, 10.372, 5.429], [1.743, 3.232, 7.193], [6.407, 4.31, 4.81], [7.085, 0.201, 10.215], [4.212, 0.178, 0.385], [10.266, 4.766, 1.059], [9.232, 4.932, 9.246], [2.857, 2.235, 10.057], [3.812, 0.654, 5.594], [0.168, 10.492, 1.493], [6.006, 0.046, 7.744], [4.369, 4.66, 6.418], [0.032, 7.242, 5.824], [8.704, 9.123, 1.991], [9.411, 1.61, 2.321]], "Si": [[7.845, 7.785, 2.369], [5.733, 7.638, 8.678], [4.493, 6.276, 6.384], [8.378, 2.491, 3.252], [10.133, 5.841, 5.215], [10.223, 9.008, 1.328], [3.273, 8.474, 5.131], [0.097, 7.31, 7.451], [6.551, 1.034, 8.972], [1.86, 9.787, 7.602], [9.938, 4.064, 10.356], [4.31, 1.73, 10.536], [7.132, 5.548, 5.598], [3.692, 5.303, 1.606], [1.823, 3.168, 0.143], [9.676, 5.224, 2.504], [0.949, 1.956, 6.66], [5.074, 3.56, 5.443], [3.021, 1.578, 4.566], [5.963, 3.566, 1.782]]}}, "structure_relaxed_by_dft": {"cubic_cell_side_angstrom": 10.673, "positions_angstrom": {"Al": [[3.629, 10.125, 2.302], [3.623, 9.326, 10.237], [5.42, 0.63, 6.114], [9.757, 9.361, 9.027], [6.195, 6.076, 0.382], [0.806, 4.54, 7.767], [10.089, 1.206, 0.638], [2.121, 7.793, 2.28], [7.329, 9.707, 6.987], [8.141, 5.983, 8.361], [9.285, 1.326, 8.553], [6.042, 9.274, 4.144]], "Mg": [[6.297, 9.6, 0.755], [0.678, 1.178, 2.871], [7.95, 2.853, 6.456]], "O": [[10.356, 4.75, 6.373], [0.503, 8.851, 7.956], [0.89, 2.207, 1.076], [10.168, 0.323, 9.702], [7.666, 1.96, 8.241], [2.881, 6.303, 2.515], [9.333, 2.526, 10.274], [6.802, 8.203, 7.624], [3.265, 6.864, 5.446], [9.865, 8.48, 10.491], [2.757, 8.865, 3.583], [10.068, 2.142, 7.176], [3.866, 2.96, 4.448], [5.189, 1.883, 9.196], [8.783, 10.227, 7.798], [5.351, 9.895, 2.624], [4.923, 2.547, 1.005], [8.714, 6.441, 2.218], [1.127, 6.226, 8.074], [6.842, 4.518, 0.848], [4.852, 4.537, 2.501], [2.83, 9.63, 8.78], [6.678, 6.431, 9.349], [4.737, 8.979, 5.257], [7.098, 7.99, 3.756], [2.765, 0.869, 3.062], [1.368, 1.778, 4.981], [2.245, 9.112, 6.167], [4.465, 5.989, 0.376], [1.388, 0.6, 7.339], [8.509, 6.061, 4.974], [5.17, 8.588, 9.823], [9.27, 7.325, 8.036], [8.466, 2.064, 4.794], [6.809, 2.482, 2.664], [4.473, 6.918, 7.846], [2.576, 4.241, 1.014], [5.815, 2.335, 6.175], [8.786, 3.999, 3.092], [0.433, 7.887, 2.085], [5.917, 6.605, 5.7], [0.043, 5.528, 3.717], [6.698, 7.603, 1.165], [0.792, 3.881, 9.657], [7.526, 4.944, 7.041], [2.947, 8.877, 1.12], [6.797, 10.335, 5.386], [1.779, 3.24, 7.157], [6.393, 4.298, 4.771], [7.067, 0.195, 10.184], [4.163, 0.17, 0.4], [10.238, 4.728, 1.065], [9.179, 4.927, 9.225], [2.829, 2.223, 10.015], [3.771, 0.669, 5.581], [0.181, 10.428, 1.503], [5.993, 0.043, 7.702], [4.352, 4.641, 6.393], [0.059, 7.242, 5.807], [8.671, 9.074, 2.013], [9.363, 1.577, 2.311]], "Si": [[7.806, 7.733, 2.364], [5.712, 7.616, 8.634], [4.464, 6.257, 6.351], [8.349, 2.449, 3.267], [10.121, 5.837, 5.205], [10.179, 8.952, 1.33], [3.244, 8.46, 5.097], [0.116, 7.293, 7.439], [6.525, 1.027, 8.938], [1.849, 9.771, 7.557], [9.889, 4.048, 10.318], [4.278, 1.718, 10.5], [7.111, 5.538, 5.562], [3.686, 5.283, 1.605], [1.806, 3.159, 0.151], [9.652, 5.185, 2.511], [0.94, 1.982, 6.638], [5.059, 3.549, 5.41], [2.997, 1.587, 4.534], [5.948, 3.535, 1.782]]}}, "run_times": ["melt and quench on the learned potential PET-MAD-S 1.6 (with VASP's single points, to correct its pressure), 6 runs (96 to 104 atoms): 3,668 to 3,880 s each on 4 vCPUs (Intel Xeon).", "r²SCAN+rVV10 relaxation in VASP, 6 runs (96 to 104 atoms): 260 to 604 s each on 16 vCPUs (AMD EPYC).", "r²SCAN response to a field in VASP, 4 runs (96 to 104 atoms): 1,061 to 1,315 s each on 16 vCPUs (AMD EPYC, Intel Xeon).", "r²SCAN+rVV10 force constants in VASP, 4 runs (96 to 104 atoms): 426 to 529 s each on 16 vCPUs (AMD EPYC, Intel Xeon).", "r²SCAN+rVV10 elastic constants in VASP, 6 runs (96 to 104 atoms): 527 to 1,003 s each on 16 vCPUs (AMD EPYC, Intel Xeon).", "HSE06 levels in VASP, 4 runs (96 to 104 atoms): 167 to 301 s each on 16 vCPUs (AMD EPYC, Intel Xeon).", "r²SCAN optical spectrum in VASP, 4 runs (96 to 104 atoms): 293 to 701 s each on 16 vCPUs (AMD EPYC, Intel Xeon)."]}